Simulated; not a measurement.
{"formula": "Sb4O4(SO4)(OH)2", "space_group": "Pca2_1", "property": "point defect", "of": {"defect": "S vacancy"}, "method": {"name": "r²SCAN supercell at one k-point, searched from several starting structures in PBEsol, corrected for its size, and set against HSE06's band edges", "program": "VASP 6.6.1, with our DFT code for the band edges and the permittivity, and pydefect 0.10.1 for the correction"}, "notes": ["Charges from +2 to −6 were calculated, in a supercell of 136 atoms whose images lie 11.6 Å apart. There, at one mean-value k-point, away from Γ, VASP relaxed 79 defect structures with PBEsol, and then, with r²SCAN, the best at each charge that the defect held. A relaxation stops, often at its first step in the second functional, once it is predicted to gain under 4 meV more in the first or 8 meV in the second, and that gain is counted. One that runs out of steps may have up to 50 meV left. The size correction (after Kumagai and Oba) uses a static permittivity of 13 to 26 by axis.", "The band edges are HSE06's, by our DFT code, 4.6 eV apart. Aligned by the mean electrostatic potential, HSE06's valence-band top lies 0.46 eV below r²SCAN's, and its conduction-band bottom 0.30 eV above r²SCAN's, whose gap is 3.89 eV with the supercell's settings. These values leave out spin–orbit coupling, which narrows the ground state's gap by 0.04 eV. Unless it is said below, a deep level stays put while those edges move, so its depth changes by that edge's shift.", "Only the nearest neighbours are listed, so longer bonds may be left out.", "The remaining notes are on the crystal's structure and ground state.", "The gap in r²SCAN is typically 20 to 30% too narrow, by our tests."], "caution": "Some of these results are doubtful; see the notes after them.", "values": {"stable_charges": null, "transition_levels": null, "formation_energy_with_fermi_level_at_valence_band_top_eV": null, "formation_energy_with_fermi_level_in_mid_gap_eV": null}, "structure": {"cell": {"a": 5.803, "b": 11.308, "c": 15.024}, "sites": [["Sb", "4a", 0.0209, 0.1382, 0], ["Sb", "4a", 0.0529, 0.3586, 0.4839], ["Sb", "4a", 0.1032, 0.4124, 0.1586], ["Sb", "4a", 0.1545, 0.0928, 0.3188], ["O", "4a", 0.0383, 0.2916, 0.7703], ["O", "4a", 0.0717, 0.0104, 0.8844], ["O", "4a", 0.1165, 0.4905, 0.5859], ["O", "4a", 0.1543, 0.8879, 0.2201], ["O", "4a", 0.1477, 0.7515, 0.8176], ["O", "4a", 0.1847, 0.294, 0.0668], ["O", "4a", 0.2044, 0.1922, 0.428], ["O", "4a", 0.2233, 0.0369, 0.0714], ["O", "4a", 0.2193, 0.4475, 0.9134], ["O", "4a", 0.2268, 0.698, 0.6635], ["H", "4a", 0.1382, -0.0154, 0.111], ["H", "4a", 0.1408, 0.3976, 0.8702], ["S", "4a", 0.1818, 0.7623, 0.244]], "relaxed_in": "r²SCAN", "starting_structure": "a measured one from the Crystallography Open Database"}, "ground_state": {"method": "r²SCAN", "program": "our DFT code", "energy_above_hull_meV_per_atom": 0, "magnetic_order": "none"}, "notes_on_the_results": {"notes": ["The defect's levels aren't settled, since at a charge of +2, −1 and −4 the whole cell rearranged. Started from the same rearrangement, the perfect supercell gains nothing that matters in PBEsol, so the rearrangement is the defect's own, and reaches too far for this cell.", "The study goes on without counting those runs of the defect, so none of the numbers below is settled. As the Fermi level rises through the gap, the defect's charge goes from +2 to +1, then −2, then −6. (+2/+1) lies 0.02 eV above the valence-band top and 4.63 eV below the conduction-band bottom. (+1/−2) isn't settled: at a charge of −1, a state that holds its hole may be missing. Whatever that state's energy, the charges 0 and −2 cross 1.35 eV above the valence-band top and 3.29 eV below the conduction-band bottom. The charge of +1 may not be stable at all, since the state at a charge of −1 may lie lower. (−2/−6) isn't settled: at a charge of −3, its hole might trap itself in so polar a crystal, and no distortion that would trap it was calculated. The charge of −2 may not be stable at all, since the state at a charge of −3 may lie lower.", "At a charge of −6, one Sb atom nearby moves 1.4 Å towards the site, and then has 3 O at 1.96 to 2.21 Å, while one other Sb atom moves 1.1 Å towards the site, and 9 atoms have between them formed 7 O–Sb bonds of 1.96 to 2.33 Å. At a charge of −2, one O atom nearby moves 2.2 Å, and then has 1 H at 1.61 Å and 1 Sb at 1.85 Å, while 2 other O atoms move 1.2 to 1.3 Å, and 10 atoms have between them formed 6 O–Sb bonds of 1.85 to 2.33 Å. At a charge of +1, with one unpaired electron and 95% of the atoms' spin on two O, one O atom nearby moves 2.2 Å, and then has 1 H at 1.67 Å and 1 Sb at 1.85 Å, while one other O atom moves 1.4 Å away from the site, and 6 atoms have between them formed 1 O–O bond of 1.33 Å and 2 O–Sb bonds of 1.85 to 2.18 Å. At a charge of +2, one O atom nearby moves 1.8 Å, into the empty site, and then has 2 O at 1.33 Å, while one other O atom moves 1.4 Å away from the site, and 6 atoms have between them formed 2 O–O bonds of 1.33 Å and 2 O–Sb bonds of 2.17 to 2.36 Å.", "Formation energy, not settled: 4.13 eV with the Fermi level in mid-gap (5.37 eV at the valence-band top and −9.81 eV at the conduction-band bottom), with a chemical potential, counted from the element at 0 K, of −0.36 eV for S, in equilibrium with solid SbO₂ from the Materials Project, solid Sb₂O₂(SO₄) (structure by analogy) and solid Sb(SO₄)(OH)·H₂O from the Materials Project. By these energies the crystal can't form from H₂ and O₂ at 1000 K and 1 bar (−0.71 eV for H and −1.10 eV for O), so the growth that needs the least of those gases is taken, whether or not it is the best. Under the conditions that favour it least, it costs 0.01 eV more. Where the energy is below zero, the defect would form until it had moved the Fermi level.", "At a charge of −5 the defect can capture an electron from the conduction-band bottom, which frees 2.62 eV. Its luminescence isn't settled, since its levels aren't, so these numbers are only for information. The atoms then move, by 7.6 amu^½ Å in mass-weighted distance, and give 1.61 eV to phonons, so the emission peaks at 1.01 eV. Of that relaxation, 0.74 eV is the correction for the cell's size, mostly for the ions' polarisation beyond it. The motion and its forces are only those within the cell. By the forces that set off that motion, the phonons' mean energy is 61 meV, and so the Huang–Rhys factor is 26. That makes the band 0.74 eV wide at half its height in the cold, and 0.81 eV at 300 K. The two states' parabolas cross 0.16 eV up, which is the classical barrier to capture without light. Any error in HSE06's gap passes into these energies. This capture is at the level (−5/−6), 2.03 eV above the valence-band top and 2.62 eV below the conduction-band bottom. That isn't among the levels above, since the state at a charge of −5 misses being stable by 0.09 eV where it comes nearest. In that state the hole traps itself. 38% of its orbital is on one Sb, with 40% in all on three O nearby. The Sb's 4 bonds to O, of 1.99 to 2.42 Å, shorten by between 0.04 and 0.31 Å. The Sb moves 0.29 Å relative to those neighbours. A bond breaks between one O and one Sb, which part from 2.33 to 2.82 Å.", "At a charge of +2, 0, −1, −2, −4 and −5 at least one starting structure didn't settle, or rearranged the whole cell, and is left out. At the higher charges, the vacancy's holes can bond the anions around it in many ways. So further starting structures brought those anions together, or moved one towards the empty site. The most promising new structures, if any, were also relaxed in r²SCAN, and count where it finds them clearly lower. A still lower one isn't ruled out. That near the valence-band top, and at so high a charge, (+2/+1) may not lie in the gap at all, given the error of the correction for the cell's size. At a charge of −6 the correction for the cell's size is 2.4 eV. It takes the charge as a point, and hasn't been tested here at so high a charge, so what rests on that state is less sure than usual.", "These further numbers aren't settled. States at a charge of +2, −1 and −4 aren't counted, since the whole cell rearranged. A state at a charge of −3 isn't counted, since this method can't put a further, loosely held hole on the same footing as the trapped first one. If they are counted, then by r²SCAN's own states, at +2, +1, 0, −1, −2, −3, −4, −5 and −6, without the trapped one, (+2/+1) lies 1.22 eV above the valence-band top, the metastable (−3/−4) lies 1.23 eV above the valence-band top, (+1/−1) lies 1.30 eV above the valence-band top, (−1/−2) lies 1.61 eV above the valence-band top, (−2/−4) lies 1.98 eV above the valence-band top and (−4/−6) lies 2.25 eV above the valence-band top."], "on_the_method": {"known_error": "This sort of defect wasn't checked systematically, but donors' levels deeper than 0.1 eV were 0.4 eV from measured ones on average, and anion vacancies' 0.6 eV; formation energies were 0.5 eV off for Schottky and Frenkel pairs, nearly all in halides, and a like calculation of neutral oxygen vacancies was 0.8 eV off."}}, "run_times": {"this_property": ["Our DFT code, HSE06 single point (68 atoms, 6 k-points): 3.9 min on 32 vCPUs (AMD EPYC).", "Our DFT code, r²SCAN single point with band energies (68 atoms, 30 k-points, bands at 4 k-points): 46 s on 16 vCPUs (AMD EPYC).", "Our DFT code, r²SCAN DFPT Γ-point phonons, permittivity and Born charges with their ground state (68 atoms, 8 k-points, further k-points of its own for the field's response): 6.5 min on 16 vCPUs (AMD EPYC).", "pydefect, finite-size charge corrections, 111 runs: 2 to 9 s each on 4 vCPUs, summing to 6.1 min.", "Its runs, timed or not, include those on the perfect crystal, and any on an element, but not those behind its hull of competing phases."]}}